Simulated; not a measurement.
{"formula": "Pd6PtCu", "space_group": "P4/mmm", "property": "optical response and colour of a metal", "method": {"name": "r²SCAN", "program": "dft", "known_error": "In our tests on 21 metals, its reflectance near 633 nm missed the measured one by 4 percentage points in the median, but by 19 to 28 in copper, TiN and AuAl₂, and in an earlier test by 38 in VN."}, "notes": ["The spectrum is that of independent particles, without local fields or spin–orbit coupling. The free electrons' damping isn't calculated, but taken as 0.1 eV. The transitions between bands are smeared by 0.1 eV, and their lifetimes, which would smooth peaks and dips, are left out.", "A reflectance is a flat surface's at normal incidence, and the colour is that of its mirror reflection in daylight. They and ε are means over polarisations. The film is free-standing and has that mean ε, and the sunlight is AM1.5G. The sphere is far smaller than the wavelength, and a value for a range is a mean over photon energy.", "These are the figures of the magnetic order that is given, and can change much with that order. The plasma energy and colour can be far off if the moments are false.", "The lowest plasmon is taken as the first energy at which ε₁ rises through zero with an ε₂ under 2, or under 5 if that zero is sharp. The strongest peak of energy loss can lie far higher. Over 8 eV ε₁ often grazes zero, so the plasmon can be many eV wide, and another zero could have counted. Its energy hasn't been tested against measurement.", "The remaining notes are on the crystal's structure and ground state.", "The magnetic orders were compared without spin–orbit coupling, which is strong on Pt, and can change which is lowest."], "caution": "The crystal's structure or ground state is in some doubt; see the notes after the results.", "values": {"unscreened_plasma_energy_of_free_electrons_eV": 5.16, "least_unscreened_plasma_energy_over_polarisations_eV": 4.4, "polarisation_of_plasmon_and_onset": "across c", "lowest_plasmon_eV": 23.49, "interband_onset_eV": null, "reflectance_percent": {"450 nm": 66, "550 nm": 70, "633 nm": 73, "650 nm": 74}, "permittivity_at_633_nm": {"ε1": -17, "ε2": 19}, "interband_ε2": {"0.5 eV": 150, "0.75 eV": 82, "1 eV": 50, "1.25 eV": 38, "1.5 eV": 30, "2 eV": 18, "3 eV": 9.9, "5 eV": 5.0}, "plasmonic_quality_−ε1/ε2_at_633_nm": 0.89, "colour_CIELAB": {"L*": 87, "a*": 2, "b*": 3, "C*": 4}, "sunlight_absorbed_by_an_opaque_piece_percent": 25, "daylight_through_a_10_nm_film_percent": 23, "width_of_hyperbolic_range_eV": 0.0, "absorption_of_a_small_sphere_in_water_um2_per_um3": {"400 to 700 nm": 15, "700 to 1350 nm": 2.8}, "mean_interband_ε2_from_800_to_2500_nm": 62}, "structure": {"cell": {"a": 3.878, "c": 7.763}, "sites": [["Pd", "1a", 0, 0, 0], ["Pd", "1b", 0, 0, 0.5], ["Pd", "4i", 0, 0.5, 0.2563], ["Pt", "1c", 0.5, 0.5, 0], ["Cu", "1d", 0.5, 0.5, 0.5]], "relaxed_in": "r²SCAN", "starting_structure": "a calculated one from the Alexandria database"}, "ground_state": {"method": "r²SCAN", "program": "dft", "energy_above_hull_meV_per_atom": 17, "magnetic_order": "ferromagnetic"}, "notes_on_the_results": {"notes": ["The free electrons' plasma energy is 5.16 eV (5.5 across c and 4.4 along c). The plasmon is given for light polarised across c, where the crystal conducts best. That polarisation's ε₁ first rises through zero at 7.67 eV, but with an ε₂ of 2.0 that is too damped to count as a plasmon. With such a loss a zero counts only if its width is under a fifth of its energy, and this one's width is 3.71 eV. The lowest zero that is sharp, or has little loss, is the plasmon at 23.49 eV.", "For light polarised across c, the ε₂ of the transitions between bands is already over 1 at 0.3 eV, the lowest energy that is looked at, so no onset is given. A clear window, in which it stays under 1 just above the plasmon, is looked for only where the plasmon lies under 5 eV.", "The absorption of a small sphere of it in water has no strong, clear peak between 0.5 and 5 eV, but rises to 101 μm² per μm³ by 5 eV. The sphere's plasmon needs ε₁ near −3.5 and a small ε₂.", "The remaining notes are on the crystal's structure and ground state.", "The crystal lies 17 meV per atom above another structure of this formula, one from OQMD in space group Fm-3m.", "DFT often gives a metal weak moments that the real one lacks, so this one's may not be real.", "Spin–orbit coupling takes the ground state's largest spin moment from 0.35 to 0.24 μB."]}, "run_times": {"this_property": ["r²SCAN single point with independent-particle optics (8 atoms, 810 k-points, 405-point k-mesh for the optics, 147 bands, k·p interpolation between the k-points, spin-polarised): 3.1 min on 4 vCPUs (AMD EPYC)."]}}